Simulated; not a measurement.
{"formula": "NbCl4", "space_group": "C2/m", "property": "infrared spectrum", "method": {"name": "r²SCAN+rVV10, from the harmonic vibrations at Γ and the Born charges, with the response to a field in r²SCAN", "program": "dft", "known_error": "In our tests of r²SCAN on 200 measured infrared and Raman lines of 41 crystals, half of the frequencies were within 1.6% and nine in ten within 7%, soft ones worst, but no intensity was compared with a measurement."}, "notes": ["By symmetry, the optical modes are 8Ag + 7Bg, seen in Raman spectra alone; and 5Au + 7Bu, seen in infrared spectra alone.", "Only a few kinds of bond are examined in naming a mode's motion, so it may also stretch others.", "The lines are at their harmonic, transverse frequencies. Stability away from Γ wasn't calculated. Intensities are areas, averaged over directions and for a mole of the formula as it's written. A relative one has the largest as 100, and is null where symmetry forbids the line. Brackets give the direction of the field that is absorbed. Only the main shares of the kinetic energy are given.", "The remaining notes are on the crystal's structure and ground state.", "The gap of a halide in r²SCAN+rVV10 is typically 25 to 35% too narrow, by our tests."], "values": {"infrared_active_lines": 12, "strongest_line_cm-1": 392, "its_intensity_km_per_mol": 415, "total_intensity_km_per_mol": 922, "highest_polar_longitudinal_frequency_cm-1": 444, "lines": [{"frequency_cm-1": 51, "symmetry": "Ag", "relative_intensity": null, "raman_active": true, "kinetic_energy": "Cl 100%"}, {"frequency_cm-1": 66, "symmetry": "Bg", "relative_intensity": null, "raman_active": true, "kinetic_energy": "Cl 99%"}, {"frequency_cm-1": 92, "symmetry": "Au (∥ b)", "relative_intensity": 24, "raman_active": false, "kinetic_energy": "Cl 67%, Nb 33%"}, {"frequency_cm-1": 105, "symmetry": "Bg", "relative_intensity": null, "raman_active": true, "kinetic_energy": "Nb 52%, Cl 48%"}, {"frequency_cm-1": 114, "symmetry": "Bu (⊥ b)", "relative_intensity": 0, "raman_active": false, "kinetic_energy": "Cl 100%"}, {"frequency_cm-1": 121, "symmetry": "Bg", "relative_intensity": null, "raman_active": true, "kinetic_energy": "Cl 93%"}, {"frequency_cm-1": 125, "symmetry": "Au (∥ b)", "relative_intensity": 0, "raman_active": false, "kinetic_energy": "Cl 100%"}, {"frequency_cm-1": 129, "symmetry": "Bu (⊥ b)", "relative_intensity": 3, "raman_active": false, "kinetic_energy": "Cl 80%, Nb 20%"}, {"frequency_cm-1": 134, "symmetry": "Bg", "relative_intensity": null, "raman_active": true, "kinetic_energy": "Nb 71%, Cl 29%"}, {"frequency_cm-1": 139, "symmetry": "Ag", "relative_intensity": null, "raman_active": true, "kinetic_energy": "Cl 100%"}, {"frequency_cm-1": 157, "symmetry": "Ag", "relative_intensity": null, "raman_active": true, "kinetic_energy": "Cl 98%"}, {"frequency_cm-1": 177, "symmetry": "Bu (⊥ b)", "relative_intensity": 1, "raman_active": false, "kinetic_energy": "Cl 83%, Nb 17%"}, {"frequency_cm-1": 198, "symmetry": "Ag", "relative_intensity": null, "raman_active": true, "kinetic_energy": "Cl 100%"}, {"frequency_cm-1": 208, "symmetry": "Bu (⊥ b)", "relative_intensity": 0, "raman_active": false, "kinetic_energy": "Cl 98%"}, {"frequency_cm-1": 219, "symmetry": "Ag", "relative_intensity": null, "raman_active": true, "kinetic_energy": "Nb 59%, Cl 41%"}, {"frequency_cm-1": 233, "symmetry": "Bg", "relative_intensity": null, "raman_active": true, "kinetic_energy": "Cl 100%", "motion": "stretches Nb–Cl"}, {"frequency_cm-1": 239, "symmetry": "Au (∥ b)", "relative_intensity": 57, "raman_active": false, "kinetic_energy": "Cl 83%, Nb 17%", "motion": "stretches Nb–Cl"}, {"frequency_cm-1": 246, "symmetry": "Bu (⊥ b)", "relative_intensity": 2, "raman_active": false, "kinetic_energy": "Cl 95%", "motion": "stretches Nb–Cl"}, {"frequency_cm-1": 262, "symmetry": "Au (∥ b)", "relative_intensity": 4, "raman_active": false, "kinetic_energy": "Cl 90%", "motion": "stretches Nb–Cl"}, {"frequency_cm-1": 264, "symmetry": "Ag", "relative_intensity": null, "raman_active": true, "kinetic_energy": "Cl 82%, Nb 18%", "motion": "stretches Nb–Cl"}, {"frequency_cm-1": 278, "symmetry": "Bg", "relative_intensity": null, "raman_active": true, "kinetic_energy": "Cl 72%, Nb 28%", "motion": "stretches Nb–Cl"}, {"frequency_cm-1": 334, "symmetry": "Ag", "relative_intensity": null, "raman_active": true, "kinetic_energy": "Cl 79%, Nb 21%", "motion": "stretches Nb–Cl"}, {"frequency_cm-1": 353, "symmetry": "Au (∥ b)", "relative_intensity": 10, "raman_active": false, "kinetic_energy": "Cl 99%", "motion": "stretches Nb–Cl"}, {"frequency_cm-1": 367, "symmetry": "Ag", "relative_intensity": null, "raman_active": true, "kinetic_energy": "Cl 100%", "motion": "stretches Nb–Cl"}, {"frequency_cm-1": 371, "symmetry": "Bg", "relative_intensity": null, "raman_active": true, "kinetic_energy": "Cl 58%, Nb 42%", "motion": "stretches Nb–Cl"}, {"frequency_cm-1": 383, "symmetry": "Bu (⊥ b)", "relative_intensity": 20, "raman_active": false, "kinetic_energy": "Cl 65%, Nb 35%", "motion": "stretches Nb–Cl"}, {"frequency_cm-1": 392, "symmetry": "Bu (⊥ b)", "relative_intensity": 100, "raman_active": false, "kinetic_energy": "Cl 59%, Nb 41%", "motion": "stretches Nb–Cl"}]}, "structure": {"cell": {"a": 11.724, "b": 6.801, "c": 8.185, "beta": 131.88}, "sites": [["Nb", "4g", 0, 0.2194, 0], ["Cl", "4i", 0.2175, 0, 0.1807], ["Cl", "4i", 0.3099, 0, 0.8416], ["Cl", "8j", 0.0308, 0.2448, 0.3087]], "relaxed_in": "r²SCAN+rVV10", "starting_structure": "a measured one from the Crystallography Open Database"}, "ground_state": {"method": "r²SCAN+rVV10", "program": "dft", "energy_above_hull_meV_per_atom": 0, "magnetic_order": "none"}, "notes_on_the_results": {"notes": ["The Born charges, as means over directions and each element's atoms, are 3.66 for Nb and −0.92 for Cl. A line's dipole needn't follow from the mean Born charges, since their principal values run from 2.24 to 4.47 for Nb and from −2.45 to −0.15 for Cl."]}, "run_times": {"this_property": ["r²SCAN+rVV10 finite-difference Γ-point phonons with their ground state (10 atoms, 96 k-points): 69 s on 16 vCPUs (AMD EPYC).", "r²SCAN DFPT permittivity and Born charges with their ground state (10 atoms, 96 k-points, further k-points of its own for the field's response): 16 s on 16 vCPUs (AMD EPYC).", "Together these used 23 vCPU-minutes."]}}